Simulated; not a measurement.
{"formula": "Ag2Au", "space_group": "Cmcm", "property": "orbital make-up of the electronic states", "method": {"name": "r²SCAN, with Löwdin's projections of the states", "program": "our DFT code", "known_error": "In our tests on 61 crystals, our DFT code and VASP agreed within 0.05 eV on a centre and 1 point on a share nine times in ten, but another choice of orbitals often changes a share by 10 to 60% of itself, and typically moves a centre by 0.1 eV, or by 0.3 for an early metal's d and 0.7 for a metal's p."}, "notes": ["Our DFT code projects the states on free atoms' orbitals, made orthogonal by Löwdin's method, and our own script averages over energy, so counts and shares are approximate.", "A shell's centre is the mean energy of the middle 80% of its filled states, over all its element's atoms, and its marks are the means around their 10% and 90% points. Its count includes its share of the bonds, so a formally empty shell has one too.", "Energies are from the Fermi level, and states are counted down to −12 eV. A shell may have gaps between its marks, so its centre is a mean and needn't be a level. Weight in a distant band can pull a mark far out, and the centre too.", "Densities of states are of both spins, and are converged to about 5%, except beside narrow peaks and in dips. Those at the Fermi level are averaged over about 0.1 eV, so beside a steep edge they take in its tail.", "These states are calculated without spin–orbit coupling, which would split Au 5d."], "caution": "Some of these results are doubtful; see the notes after them.", "structure": {"cell": {"a": 8.68, "b": 5.026, "c": 4.786}, "sites": [["Ag", "8g", 0.1663, 0.1661, 0.25], ["Au", "4c", 0, 0.6653, 0.25]], "relaxed_in": "r²SCAN", "starting_structure": "a calculated one from the Alexandria database"}, "values": {"filled_shells": {"Ag 4d": {"electrons_per_atom": 9.9, "centre_eV": -4.66, "lower_mark_eV": -6.2, "upper_mark_eV": -3.1}, "Au 5d": {"electrons_per_atom": 9.8, "centre_eV": -4.29, "lower_mark_eV": -6.1, "upper_mark_eV": -2.8}}, "states_at_the_fermi_level_per_eV_per_atom": 0.27, "mean_states_per_eV_per_atom_in_ranges_from_the_fermi_level": {"−1.5 to 0 eV": 0.24, "−0.3 to 0 eV": 0.26, "0 to 0.3 eV": 0.26, "0 to 1.5 eV": 0.26}, "shares_at_the_fermi_level_percent": {"Ag 4d": 11, "Au 5d": 8, "the rest": 81}, "states_at_the_fermi_level_per_eV_per_atom_of_its_element": {"Ag 4d": 0.044, "Au 5d": 0.067}}, "ground_state": {"method": "r²SCAN", "program": "our DFT code", "energy_above_hull_meV_per_atom": 7, "magnetic_order": "none"}, "notes_on_the_results": {"notes": ["Within 1.5 eV of the Fermi level the density of states, per eV and atom and averaged over about 0.1 eV, is highest (0.27) at the Fermi level. Within 1.5 eV of the Fermi level it is lowest (0.22) at −1.10 eV.", "The rest of the states lies in shells that aren't named, such as most elements' outer s, or in no orbital, as between the atoms. At the Fermi level it is so large that the named shells are a poor description. Most metals' empty p shells aren't projected on, so their neighbours' counts and shares take in part of that weight.", "The remaining notes are on the crystal's structure and ground state.", "Another structure of this formula, one from Alexandria in space group Immm, lies 6 meV per atom below the crystal."]}, "run_times": {"this_property": ["Our DFT code, r²SCAN single point with density of states (6 atoms, 8×8×8 k-mesh, 3,150-point k-mesh for the density of states): 20 s on 16 vCPUs (Intel Xeon)."]}}